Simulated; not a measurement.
{"material": "amorphous SiO₂/largely crystalline HfO₂ with an oxide layer of 75% Mg and 25% Y", "family": "dipole layers between amorphous silica and largely crystalline hafnia", "design": {"dopant": "Mg", "codopant": "Y", "share": 25}, "added_cations_1e14_per_cm2": {"Mg": 5.44, "Y": 1.81}, "method": "Learned potentials made this structure. NEP89 quenched the two films, and PET-MAD relaxed them, and then, with every mass set to 25 u, melted the middle of the stack at 5000 K, held it at 3200 K for 4.5 ps, cooled it to 1400 K in 9 ps and then to 100 K, and relaxed it. r²SCAN at 500 eV (PAW, Γ point, dipole correction) then relaxed it for up to 12 steps, towards 0.12 eV/Å. Atoms tagged 0 stayed where the potentials put them, and those tagged 2 moved as one body. The undoped stacks' and crystalline oxides' values were calculated beforehand in the DFT code, with the same PAW files. A threshold shift is the vacuum step of a blank, which is the same stack with a layer of HfO₂, less this stack's.", "check_against_measurements": "This method missed its check: for six elements, differences between mean shifts were 0.32 V off, where 0.25 was allowed and predicting no change gives 0.44. That supports a large change's direction, and not its size. The other quantities are unchecked. Measured with Y alone, in other stacks: −0.14 V for 0.1 nm of its oxide, and −0.22 V for 0.7 nm (Zheng et al., IEEE Transactions on Electron Devices, 2022).", "limits": "There is no silicon channel, gate metal or fixed charge, and the layer was put at the interface by hand. The potentials have no explicit long-range electrostatics. PET-MAD's energies favour large dipoles more than r²SCAN's do, so it probably exaggerates differences between layers. The slab's free faces can set its gap. The melt's height is fixed by an assumed volume for each oxide, which the added thickness mostly repeats.", "note": "This is one small glass. Its step scatters from glass to glass by 0.6 to 1.2 V, depending on the layer, so only the mean of many is a prediction. A state's shares are as the DFT code divides it among the atoms, and another division would give other shares.", "zero_of_the_shifts": "The blank only adds HfO₂ to HfO₂, which should shift nothing, yet its vacuum step lies 0.26 ± 0.05 V from that of the stack with no layer, for an unknown cause. So the zero of these shifts is unsure by about that much, and those from the blank were mostly more negative than the measured ones.", "threshold_shift_of_all_cells_V": {"mean": -0.3, "standard_error": 0.068, "cells": 128, "mean_from_the_stack_with_no_layer": -0.035}, "r2SCAN": {"vacuum_step_hafnia_less_silica_eV": -1.761, "slab_gap_eV": 3.953, "highest_filled_state_shares": {"O": 0.95, "Si": 0.03, "Hf": 0.0, "Mg": 0.02, "Y": 0.0}, "lowest_empty_state_shares": {"O": 0.39, "Si": 0.0, "Hf": 0.6, "Mg": 0.0, "Y": 0.0}, "threshold_shift_V": 0.058, "largest_force_left_eV_per_angstrom": 0.241, "dopants": {"Mg": {"effective_coordination_number": 4.15, "oxygen_bond_angstrom": 2.026, "share_of_its_oxygens_on_Si": 0.61, "share_of_its_oxygens_on_Hf": 0.61}, "Y": {"effective_coordination_number": 5.48, "oxygen_bond_angstrom": 2.25, "share_of_its_oxygens_on_Si": 0.18, "share_of_its_oxygens_on_Hf": 0.82}}, "Si_O_Si_bridges": 40, "oxygens_on_one_Si": 16, "O_O_bonds": 0}, "structure_from_the_learned_potentials": {"cell_angstrom": [10.5, 10.5, 28.0], "elements": "O O O O O Si Si Si Si O Si Si O O O O O O O O Si Si O O Si Si O O O O Si O O Si Si O O Si O O Si Si Si Si O Si O O O O O O Si Si O O O Si O O O O O Si O O O O O Si O O Hf O Hf Hf Hf Hf O O O O O O O O O O O Hf O O O O O O O O O O O O O O Hf Hf Hf O O O O O Hf Hf Hf O O O O O Hf Hf Hf Hf Hf Hf O Hf O Hf Hf O O O O O Hf Hf O O Hf O O O O O O Mg O O Mg Y Mg O Y O O Mg Mg Mg O", "tags": "01101001111001001110010101100011110000111111101110000111000000000011100122111121112121122122212112121221121221212121121212212222112211112122211211111111111111111", "positions_angstrom": [[1.5, 6.109, 8.516], [9.149, 1.222, 12.491], [0.197, 9.984, 11.586], [9.453, 1.032, 5.189], [7.62, 6.9, 13.152], [4.208, 8.184, 6.194], [9.647, 2.476, 5.984], [9.17, 6.48, 12.95], [0.502, 8.416, 11.264], [5.451, 0.7, 10.972], [7.337, 4.214, 9.543], [3.072, 6.487, 8.383], [7.533, 4.379, 7.886], [9.549, 5.017, 12.316], [8.498, 3.562, 5.571], [2.8, 2.696, 7.508], [2.18, 1.553, 9.806], [0.952, 3.595, 10.974], [4.543, 7.716, 12.136], [9.347, 2.106, 7.547], [7.524, 4.675, 6.299], [9.99, 4.403, 10.829], [7.769, 8.031, 7.628], [0.797, 10.353, 14.944], [6.704, 9.218, 7.658], [0.119, 6.817, 8.858], [5.954, 9.178, 9.111], [3.265, 4.152, 5.424], [8.193, 6.123, 5.915], [9.105, 8.671, 5.388], [2.228, 2.496, 11.158], [1.833, 8.96, 16.804], [9.25, 0.621, 9.694], [5.403, 2.376, 11.064], [9.963, 10.041, 5.701], [0.976, 9.902, 5.181], [5.645, 8.907, 6.473], [2.952, 1.328, 8.373], [3.842, 2.948, 11.165], [1.997, 7.925, 11.576], [3.484, 7.955, 10.95], [1.986, 4.308, 15.494], [9.142, 0.143, 11.246], [2.143, 9.433, 15.211], [9.985, 5.713, 9.843], [2.338, 2.895, 5.952], [7.883, 9.73, 11.526], [3.65, 6.753, 9.877], [6.91, 5.528, 10.324], [3.351, 7.867, 7.548], [0.69, 3.065, 5.82], [9.98, 10.101, 7.323], [4.397, 5.188, 6.062], [4.94, 10.234, 9.769], [3.66, 9.413, 10.299], [3.474, 10.369, 15.093], [5.934, 4.643, 5.859], [2.359, 10.478, 5.796], [3.961, 5.355, 7.631], [3.424, 9.337, 5.374], [2.252, 0.192, 7.429], [2.692, 1.472, 5.202], [4.458, 0.77, 8.637], [8.807, 7.499, 6.521], [10.143, 7.243, 7.384], [4.354, 6.725, 5.448], [0.209, 8.198, 9.696], [8.748, 3.574, 10.197], [6.194, 3.034, 9.819], [9.003, 0.622, 8.104], [7.481, 0.161, 7.675], [3.077, 3.109, 15.629], [3.978, 4.991, 22.39], [5.128, 3.24, 22.815], [2.764, 8.331, 18.573], [2.685, 1.598, 18.707], [3.877, 6.843, 13.96], [0.212, 10.336, 17.274], [10.377, 3.25, 22.819], [1.601, 4.789, 17.008], [5.522, 4.708, 16.419], [9.339, 4.262, 17.489], [2.685, 3.248, 22.765], [6.877, 10.232, 19.166], [5.448, 4.992, 21.001], [8.055, 3.378, 14.899], [3.835, 6.355, 18.06], [5.447, 8.493, 20.998], [10.374, 10.249, 22.814], [8.242, 8.562, 18.651], [7.932, 10.247, 22.764], [7.974, 8.497, 20.807], [5.448, 1.495, 20.996], [1.401, 1.456, 17.219], [2.683, 10.245, 22.761], [1.734, 10.166, 19.08], [6.601, 6.649, 19.008], [2.727, 1.5, 20.806], [4.192, 1.006, 17.623], [2.725, 8.499, 20.802], [9.441, 10.188, 18.864], [5.125, 10.244, 22.811], [5.122, 6.742, 22.813], [3.853, 3.392, 18.513], [9.203, 4.786, 15.578], [1.313, 10.25, 21.288], [5.007, 2.825, 16.912], [7.976, 4.996, 20.809], [10.373, 6.746, 22.815], [7.365, 10.085, 14.755], [7.931, 6.75, 22.764], [6.214, 2.442, 12.466], [6.566, 3.244, 21.289], [7.931, 1.373, 18.66], [1.316, 3.25, 21.29], [5.258, 2.026, 15.01], [9.591, 6.544, 14.556], [7.977, 1.499, 20.808], [2.38, 8.175, 14.279], [7.935, 3.247, 22.766], [5.576, 6.763, 17.144], [3.975, 8.493, 22.387], [9.226, 8.496, 22.392], [8.107, 5.263, 18.716], [6.562, 6.743, 21.29], [9.229, 4.996, 22.393], [2.681, 6.748, 22.757], [3.981, 1.493, 22.39], [4.518, 8.671, 17.784], [2.561, 4.995, 18.718], [6.564, 10.245, 21.289], [0.197, 8.499, 21.002], [1.35, 3.232, 19.188], [7.152, 3.275, 19.11], [5.088, 5.44, 13.138], [9.214, 6.852, 18.931], [9.229, 1.499, 22.393], [8.056, 8.1, 15.36], [0.199, 1.502, 21.002], [2.726, 4.994, 20.804], [1.311, 6.748, 21.286], [9.389, 8.8, 16.627], [6.673, 1.525, 17.069], [0.197, 4.998, 21.0], [7.756, 6.177, 16.425], [9.32, 1.443, 17.038], [0.453, 3.77, 15.155], [7.103, 0.485, 12.792], [2.061, 1.773, 12.628], [6.924, 8.495, 17.009], [0.443, 0.774, 13.208], [5.354, 10.118, 16.349], [6.175, 6.466, 11.809], [2.583, 5.451, 14.558], [6.067, 3.878, 14.113], [5.189, 7.527, 15.287], [10.015, 7.599, 12.2], [0.326, 3.043, 17.363], [3.369, 1.672, 14.327], [7.966, 1.46, 15.563], [1.588, 6.775, 19.197]]}, "structure_after_r2SCAN": {"cell_angstrom": [10.5, 10.5, 28.0], "elements": "O O O O O Si Si Si Si O Si Si O O O O O O O O Si Si O O Si Si O O O O Si O O Si Si O O Si O O Si Si Si Si O Si O O O O O O Si Si O O O Si O O O O O Si O O O O O Si O O Hf O Hf Hf Hf Hf O O O O O O O O O O O Hf O O O O O O O O O O O O O O Hf Hf Hf O O O O O Hf Hf Hf O O O O O Hf Hf Hf Hf Hf Hf O Hf O Hf Hf O O O O O Hf Hf O O Hf O O O O O O Mg O O Mg Y Mg O Y O O Mg Mg Mg O", "tags": "01101001111001001110010101100011110000111111101110000111000000000011100122111121112121122122212112121221121221212121121212212222112211112122211211111111111111111", "positions_angstrom": [[1.5, 6.109, 8.516], [9.025, 1.138, 12.47], [0.166, 9.965, 11.557], [9.453, 1.032, 5.189], [7.593, 6.884, 13.053], [4.208, 8.184, 6.194], [9.647, 2.476, 5.984], [9.15, 6.424, 12.844], [0.474, 8.404, 11.217], [5.45, 0.666, 10.952], [7.329, 4.18, 9.52], [3.072, 6.487, 8.383], [7.533, 4.379, 7.886], [9.51, 4.958, 12.24], [8.498, 3.562, 5.571], [2.8, 2.696, 7.508], [2.146, 1.515, 9.779], [0.93, 3.565, 10.923], [4.539, 7.724, 12.056], [9.347, 2.106, 7.547], [7.524, 4.675, 6.299], [9.969, 4.35, 10.762], [7.769, 8.031, 7.628], [0.684, 10.185, 14.708], [6.704, 9.218, 7.658], [0.103, 6.795, 8.846], [5.94, 9.152, 9.1], [3.265, 4.152, 5.424], [8.193, 6.123, 5.915], [9.105, 8.671, 5.388], [2.199, 2.469, 11.113], [1.707, 8.737, 16.494], [9.248, 0.638, 9.69], [5.364, 2.363, 11.033], [9.963, 10.041, 5.701], [0.976, 9.902, 5.181], [5.645, 8.907, 6.473], [2.952, 1.328, 8.373], [3.808, 2.918, 11.09], [1.972, 7.876, 11.449], [3.472, 7.961, 10.88], [1.753, 4.196, 15.102], [9.104, 0.082, 11.208], [2.042, 9.288, 14.946], [9.971, 5.667, 9.796], [2.338, 2.895, 5.952], [7.862, 9.627, 11.386], [3.692, 6.732, 9.855], [6.935, 5.505, 10.284], [3.351, 7.867, 7.548], [0.69, 3.065, 5.82], [9.98, 10.101, 7.323], [4.397, 5.188, 6.062], [4.929, 10.214, 9.738], [3.629, 9.422, 10.252], [3.362, 10.24, 14.917], [5.934, 4.643, 5.859], [2.359, 10.478, 5.796], [3.961, 5.355, 7.631], [3.424, 9.337, 5.374], [2.252, 0.192, 7.429], [2.692, 1.472, 5.202], [4.458, 0.77, 8.637], [8.807, 7.499, 6.521], [10.143, 7.243, 7.384], [4.354, 6.725, 5.448], [0.141, 8.186, 9.662], [8.731, 3.515, 10.147], [6.176, 3.013, 9.8], [9.003, 0.622, 8.104], [7.481, 0.161, 7.675], [2.865, 3.092, 15.369], [3.776, 4.808, 22.008], [4.926, 3.057, 22.433], [2.608, 8.126, 18.247], [2.572, 1.454, 18.342], [3.706, 6.673, 13.687], [0.129, 10.127, 16.968], [10.175, 3.066, 22.437], [1.303, 4.802, 16.566], [5.425, 4.568, 16.327], [9.198, 3.986, 17.246], [2.483, 3.064, 22.384], [6.75, 10.039, 18.799], [5.246, 4.808, 20.619], [7.9, 3.288, 14.708], [3.607, 6.205, 17.72], [5.245, 8.31, 20.617], [10.172, 10.065, 22.432], [8.093, 8.375, 18.298], [7.73, 10.064, 22.382], [7.772, 8.314, 20.425], [5.246, 1.311, 20.614], [1.371, 1.232, 16.821], [2.481, 10.061, 22.38], [1.556, 9.994, 18.723], [6.45, 6.536, 18.704], [2.525, 1.316, 20.424], [4.23, 0.898, 17.499], [2.523, 8.315, 20.42], [9.312, 10.005, 18.56], [4.923, 10.06, 22.429], [4.92, 6.558, 22.432], [3.678, 3.27, 18.255], [9.113, 4.638, 15.355], [1.111, 10.066, 20.906], [5.225, 2.689, 17.045], [7.774, 4.812, 20.427], [10.171, 6.562, 22.433], [7.22, 9.909, 14.466], [7.729, 6.567, 22.383], [6.119, 2.39, 12.456], [6.364, 3.06, 20.907], [7.91, 1.115, 18.321], [1.114, 3.067, 20.909], [5.158, 1.945, 15.041], [9.545, 6.445, 14.441], [7.775, 1.316, 20.426], [2.284, 8.062, 13.991], [7.733, 3.064, 22.384], [5.382, 6.631, 16.896], [3.773, 8.309, 22.005], [9.024, 8.313, 22.01], [7.954, 5.134, 18.303], [6.36, 6.56, 20.908], [9.027, 4.812, 22.011], [2.479, 6.565, 22.376], [3.779, 1.31, 22.008], [4.369, 8.516, 17.512], [2.299, 4.822, 18.29], [6.362, 10.061, 20.907], [-0.005, 8.315, 20.62], [1.156, 3.047, 18.773], [6.77, 3.032, 18.631], [4.992, 5.315, 12.916], [9.067, 6.664, 18.6], [9.027, 1.315, 22.012], [7.904, 7.974, 15.049], [-0.003, 1.319, 20.621], [2.524, 4.81, 20.422], [1.109, 6.564, 20.904], [9.237, 8.646, 16.349], [6.732, 1.192, 16.751], [-0.005, 4.814, 20.618], [7.655, 5.971, 16.219], [9.298, 1.24, 16.683], [0.262, 3.503, 14.812], [6.924, 0.346, 12.571], [2.025, 1.735, 12.564], [6.761, 8.311, 16.681], [0.36, 0.844, 13.148], [5.27, 10.02, 16.122], [6.131, 6.423, 11.717], [2.298, 5.306, 14.093], [5.856, 3.804, 14.113], [5.01, 7.287, 15.03], [10.003, 7.561, 12.146], [0.2, 2.769, 16.929], [3.3, 1.59, 14.29], [7.936, 1.308, 15.191], [1.379, 6.587, 18.838]]}, "run_times": ["melt and quench of 2 cells with the learned potential PET-MAD, 64 runs (161 atoms): 2,203 to 5,291 s each on 4 vCPUs (AMD EPYC, Intel Xeon).", "r²SCAN relaxation, 128 runs (161 atoms): 107 to 1,640 s each on 16 vCPUs (AMD EPYC, Intel Xeon).", "HSE06 single point, 4 runs (161 atoms): 355 to 599 s each on 16 vCPUs (AMD EPYC)."]}